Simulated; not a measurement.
{"formula": "Ba2SrWO6", "space_group": "Fm-3m", "property": "band gap", "method": {"name": "HSE06, without phonons or spin–orbit coupling, but for the values that name the coupling", "program": "dft"}, "notes": ["The change that spin–orbit coupling makes to the gap is from HSE06 made self-consistent with it."], "values": {"band_gap_eV": 4.24, "gap_type": "indirect", "valence_top_at": "Γ", "conduction_bottom_at": "X", "least_direct_gap_eV": 4.29, "least_direct_gap_at": "X", "band_gap_with_spin_orbit_eV": 4.23, "least_direct_gap_with_spin_orbit_eV": 4.28}, "structure": {"cell": {"a": 8.611}, "sites": [["Ba", "8c", 0.25, 0.25, 0.25], ["Sr", "4a", 0, 0, 0], ["W", "4b", 0.5, 0.5, 0.5], ["O", "24e", 0.2769, 0, 0]], "relaxed_in": "r²SCAN", "starting_structure": "a calculated one from the Materials Project"}, "ground_state": {"method": "r²SCAN", "program": "dft", "energy_above_hull_meV_per_atom": 23, "band_gap_eV": 3.26, "band_gap_with_spin_orbit_eV": 3.24, "magnetic_order": "none"}, "notes_on_the_results": {"notes": ["The remaining notes are on the crystal's structure and ground state.", "The crystal lies 23 meV per atom above another structure of this formula, one from the Materials Project in space group C2/m."], "on_the_method": {"known_error": "In our tests on 35 oxides of early transition metals to which it gave over 4 eV, HSE06's gap was always wider than the measured one, mostly an edge of absorption, by 1.0 eV on average."}}, "run_times": {"this_property": ["HSE06 single point with band energies, 2 runs (10 atoms, 3×3×3 k-mesh): 5 s (bands at 1 k-point) and 15 s (bands at 3 k-points) on 16 vCPUs.", "HSE06+SOC single point with band energies (10 atoms, 3×3×3 k-mesh, bands at 1 k-point): 56 s on 16 vCPUs (Intel Xeon).", "Together these used 20 vCPU-minutes."]}}